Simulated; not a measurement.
{"formula": "GeO2", "space_group": "Cc", "property": "refractive index and optical absorption", "method": {"name": "r²SCAN by independent particles, moved to HSE06's gap, without excitons, local fields, phonons or spin–orbit coupling", "program": "dft", "known_error": "In our tests on 54 crystals with direct gaps over 1.2 eV, it missed the refractive index measured below the gap by 3% on average, while Abbe numbers were about a quarter too high, and absorption near the edge was often only half the measured."}, "notes": ["The remaining notes are on the crystal's structure and ground state.", "The gap in r²SCAN is typically 20 to 30% too narrow, by our tests."], "structure": {"cell": {"a": 5.12, "b": 8.881, "c": 8.526, "beta": 91.7}, "sites": [["Ge", "4a", 0, 0.1197, 0], ["Ge", "4a", 0.0051, 0.2192, 0.627], ["O", "4a", 0.3322, 0.1265, 0.0503], ["O", "4a", 0.3347, 0.2683, 0.6339], ["O", "4a", 0.404, 0.3148, 0.3158], ["O", "4a", 0.4158, 0.43, 0.0037]], "relaxed_in": "r²SCAN", "starting_structure": "a calculated one from the Alexandria database"}, "values": {"refractive_index_at_long_wavelengths": 1.59, "electronic_permittivity": 2.53, "refractive_index_at_589_nm": 1.61, "refractive_index_at_589_nm_by_polarisation": {"at 35° from c": 1.59, "along b": 1.6, "at 36° from a": 1.62}, "birefringence_at_long_wavelengths": 0.027, "birefringence_at_589_nm": 0.028, "abbe_number": 51, "onset_of_direct_absorption_at_1_per_μm_eV": 6.06, "onset_above_band_gap_eV": 0.51, "onset_of_direct_absorption_at_10_per_μm_eV": 6.42, "direct_absorption_at_589_nm_per_μm": 0, "efficiency_of_an_ideal_solar_cell_0.5_μm_thick_by_direct_absorption_percent": 0.0}, "measured": ["Measured on GeO2 (P42/mnm): electronic permittivity 4.1 (in the basal plane).", "Measured on GeO2 (amorphous): refractive index 1.607 (at 589 nm).", "Measured on GeO2 (α-quartz type, P3121): refractive index 1.695 (in the basal plane).", "Measured on GeO2 (P3221): refractive index 1.695 (single crystal, at 589 nm, in the basal plane, polarizing microscope).", "Measured on GeO2 (amorphous): refractive index 1.6.", "Measured on GeO2 (hexagonal, P3121): size of the birefringence 0.04."], "ground_state": {"method": "r²SCAN", "program": "dft", "energy_above_hull_meV_per_atom": 90, "magnetic_order": "none"}, "notes_on_the_results": {"notes": ["Every transition is moved up by 1.25 eV, which makes the least direct gap 5.57 eV, as in HSE06. The band gap in HSE06 is 5.55 eV, and without phonons nothing is absorbed between the two.", "The transition across r²SCAN's least direct gap, at Γ, is forbidden or nearly so: its Kane energy 2|p|²/m is under 0.01 eV. The first transition at that point whose mean Kane energy is 1 eV or more lies 0.57 eV higher.", "Direct absorption that is under 1 per μm, but can still matter in a thick piece, begins at the least direct gap of 5.57 eV.", "Some polarisation reaches 1 per μm at 5.97 eV, and at 6.08 eV all of them do, a spread of 0.10 eV. The first polarisation lies along b and the last at 38° from a, 90° apart.", "Up to 13 eV, the mean ε₂, smoothed by 0.1 eV, has peaks of 2.3 at 8.2 eV and 3.2 at 11.8 eV.", "The onsets share the error of HSE06's gap. In our tests on crystals other than halides to which it gave 4 to 6 eV, HSE06 missed 14 measured band gaps by 0.4 eV on average, nearly always too narrow, and 28 edges of absorption by as much, either way.", "The remaining notes are on the crystal's structure and ground state.", "The crystal lies 90 meV per atom above another structure of this formula, one from the Materials Project in space group P4_2/mnm."]}, "run_times": {"this_property": ["HSE06 single point with band energies (12 atoms, 30 k-points, bands at 6 k-points): 15 s on 16 vCPUs (AMD EPYC).", "r²SCAN single point with independent-particle optics (12 atoms, 96 k-points, 24-point k-mesh for the optics, 93 bands, k·p interpolation between the k-points): 62 s on 4 vCPUs (AMD EPYC).", "r²SCAN single point with independent-particle optics (12 atoms, 96 k-points, 1 k-point for the optics, 23 empty bands): 29 s on 4 vCPUs (AMD EPYC).", "Together these used 10 vCPU-minutes."]}}